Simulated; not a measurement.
{"formula": "UPuN2", "space_group": "R-3m", "property": "Bader charges", "method": {"name": "r²SCAN, with Bader's analysis of the density", "program": "our DFT code", "known_error": "In our tests on over 100 crystals, our DFT code's and VASP's mean charges of an element differed by 0.01 e in the median, and by about 0.3 e at most, in perchlorates, where our DFT code's match a calculation with all the electrons."}, "notes": ["A Bader charge is not an oxidation state: in a salt it's usually smaller, and in an alloy it also counts how the atoms share the space.", "Our own script averages the atoms' charges, and gives any maximum of the density on a bond between two like atoms of a non-metal or metalloid to those atoms.", "Electrons between the atoms, as in an electride, count as an atom's unless the density has a maximum there.", "The values leave out spin–orbit coupling.", "The remaining notes are on the crystal's structure and ground state.", "A partly filled 5f shell has several states in r²SCAN, and a calculation can end in one that is up to 0.1 eV per atom above the lowest, with another gap and another ranking of the magnetic orders. In our tests, r²SCAN's volumes for metals with moments on uranium, plutonium or americium ran from 6% too small to 15% too large. In our tests against measurement, r²SCAN bound U₂N₃ too strongly, by 0.12 to 0.15 eV per atom, though it had UN's formation energy right.", "The ground state's moments on uranium and plutonium are the spins alone, without the orbital moments that spin–orbit coupling brings. The real moments on uranium and plutonium, and their order, may be quite different, and in many such metals they vanish.", "r²SCAN can give a metal moments that are too large, or that the real one lacks, and can choose the wrong order."], "caution": "The crystal's structure or ground state is in some doubt; see the notes after the results.", "structure": {"cell": {"a": 3.456, "c": 17.334}, "sites": [["U", "3a", 0, 0, 0], ["Pu", "3b", 0, 0, 0.5], ["N", "6c", 0, 0, 0.2571]], "relaxed_in": "r²SCAN", "starting_structure": "a calculated one from the Materials Project"}, "values": {"mean_charges_e": {"U": 1.96, "Pu": 1.48, "N": -1.72}, "mean_basin_volumes_Å3": {"U": 17.1, "Pu": 18.7, "N": 12.0}}, "ground_state": {"method": "r²SCAN", "program": "our DFT code", "energy_above_hull_meV_per_atom": 0, "magnetic_order": "ferrimagnetic"}, "notes_on_the_results": {"notes": ["The remaining notes are on the crystal's structure and ground state.", "DFT can miss strong correlation in the 5f bands of uranium and plutonium, so the real states at the Fermi level may be quite different."]}, "run_times": {"this_property": ["Our DFT code, r²SCAN single point with Bader charges (4 atoms, 4,000 k-points, spin-polarised): 41 s on 16 vCPUs (Intel Xeon)."]}}